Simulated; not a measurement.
{"formula": "Ti3CTe", "space_group": "Cmcm", "property": "electric field gradients and quadrupole couplings", "method": {"name": "r²SCAN", "program": "dft", "known_error": "In our tests on 74 crystals, 83 quadrupole couplings of various elements lay typically 10% from the measured ones, and within 25% four times in five, though small ones can be far off."}, "notes": ["The gradients are for atoms at rest. Vzz is the tensor's principal value of largest size. A coupling is the size of eQVzz/h, for the isotope's tabulated quadrupole moment Q (Stone, IAEA, INDC(NDS)-0833, 2021). A site's number counts its element's sites in the structure's order.", "Spin–orbit coupling is left out, which can move the gradients at and beside Te. In our tests it moved some heavy elements' by next to nothing, and Bi's in Bi₂Se₃ by over half."], "caution": "Some of these results are doubtful; see the notes after them.", "values": {"sites": {"Ti1": {"Vzz_1e21_V_per_m2": -10.7, "asymmetry": 0.64, "Vzz_axis": "along c", "isotope": "49Ti", "quadrupole_coupling_size_MHz": 63.6, "highest_NQR_line_MHz": 13.0}, "Ti2": {"Vzz_1e21_V_per_m2": 2.42, "asymmetry": 0.08, "Vzz_axis": "at 86° to its shortest bond (to C)", "isotope": "49Ti", "quadrupole_coupling_size_MHz": 14.4, "highest_NQR_line_MHz": 3.09}, "C": {"Vzz_1e21_V_per_m2": -0.38, "asymmetry": 0.07}, "Te": {"Vzz_1e21_V_per_m2": -10.6, "asymmetry": 0.37}}}, "structure": {"cell": {"a": 3.358, "b": 11.088, "c": 8.246}, "sites": [["Ti", "4c", 0, 0.0421, 0.25], ["Ti", "8f", 0, 0.3821, 0.0473], ["C", "4a", 0, 0, 0], ["Te", "4c", 0, 0.7442, 0.25]], "relaxed_in": "r²SCAN", "starting_structure": "a calculated one from the Alexandria database"}, "ground_state": {"method": "r²SCAN", "program": "dft", "energy_above_hull_meV_per_atom": 37, "magnetic_order": "none"}, "notes_on_the_results": {"notes": ["At C and Te, a coarser mesh of k-points may change the gradient by up to a quarter, or by 0.04 × 10²¹ V/m² where it is small."]}, "run_times": {"this_property": ["r²SCAN single point with electric field gradients, 2 runs (10 atoms): 12 s (2,688 k-points) and 12 s (1,280 k-points) on 16 vCPUs (AMD EPYC)."]}}